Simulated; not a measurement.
{"formula": "Cu2CdGeSe2S2", "space_group": "Fmm2", "property": "surface energy and band edges", "of": {"face": "(1 0 0)", "terminations": ["CdGeSe2, with S at 1.79 Å beneath it as cut", "S, with 2 Cu at 0.20 Å beneath it as cut"]}, "method": {"name": "r²SCAN on a slab", "program": "dft"}, "notes": ["The cut breaks 4.6 Cu–Se (2.43 Å), 2.3 Cd–S (2.57 Å) and 2.3 Ge–S (2.27 Å) bonds per nm², for the two new faces together.", "The slab's two sides differ, so its energy and stress are their means, and any pair of numbers is in the order of the terminations.", "The slab is bare and stoichiometric. A learned potential (PET-OMat) chose its cut.", "The remaining notes are on the crystal's structure and ground state.", "r²SCAN puts Cu's and Ag's filled d levels too high, so such a compound's gap is typically 0.6 to 1.1 eV too narrow, and can close."], "caution": "Some of these results are doubtful; see the notes after them.", "values": {"mean_surface_energy_J_per_m2": null, "ionisation_energy_eV": null, "electron_affinity_eV": null}, "structure": {"cell": {"a": 7.944, "b": 7.976, "c": 10.792}, "sites": [["Cu", "8b", 0.25, 0.25, 0], ["Cd", "4a", 0, 0, 0.228], ["Ge", "4a", 0, 0, 0.7329], ["Se", "8c", 0, 0.2324, 0.8714], ["S", "8d", 0.2248, 0, 0.6024]], "relaxed_in": "r²SCAN", "starting_structure": "a calculated one from the Open Quantum Materials Database", "slab": {"atoms": 40, "thickness_A": 19.9, "surface_cell": {"a": 6.71, "b": 6.71, "gamma": 107.1}}}, "ground_state": {"method": "r²SCAN", "program": "dft", "energy_above_hull_meV_per_atom": 16, "magnetic_order": "none"}, "notes_on_the_results": {"notes": ["As cut, the slab has an electric field inside, from a polar cut or from charge that passes between its sides, and it wasn't relaxed. Another termination of this face needn't have one. Such a field tilts a slab's levels, and makes its energy depend on its thickness. So its figures are unreliable, and none is given as a value."], "on_the_method": {"known_error": "None applies, since it gives no value."}}, "run_times": {"this_property": ["The learned potential PET-OMat, first guess at the structure, which DFT may not use (8 atoms): 9 s on 4 vCPUs (AMD EPYC).", "The learned potential PET-OMat, screening and relaxations of candidate slabs, 4 runs (at most 128 atoms): from 38 s (1 face) to 4.9 min (13 faces) on 16 vCPUs, summing to 7.2 min.", "r²SCAN single point, 16 runs: from 20 s (48 atoms, 6 k-points, cell with vacuum) to 6.4 min (80 atoms, 54 k-points, cell with vacuum) on 16 vCPUs (AMD EPYC), summing to 21 min.", "r²SCAN single point, 4 runs: from 23 s (8 atoms, 175 k-points) to 33 s (24 atoms, 9 k-points, cell with vacuum) on 4 vCPUs (AMD EPYC), summing to 1.8 min.", "r²SCAN relaxation in a fixed cell, 4 runs (cell with vacuum): from 38 s (24 atoms, 16 k-points, 5 steps) to 5.2 min (80 atoms, 12 k-points, 8 steps) on 16 vCPUs (AMD EPYC), summing to 9.9 min.", "r²SCAN single point with band energies, 2 runs (cell with vacuum): 69 s (40 atoms, 25 k-points, bands at 20 k-points) and 4.1 min (80 atoms, 15 k-points, bands at 17 k-points) on 16 vCPUs (AMD EPYC).", "r²SCAN single point with band energies (8 atoms, 5×5×5 k-mesh, bands at 1 k-point): 7 s on 4 vCPUs (AMD EPYC).", "HSE06 single point with band energies (8 atoms, 5×5×5 k-mesh, bands at 2 k-points): 49 s on 16 vCPUs (AMD EPYC).", "HSE06 single point, 2 runs (cell with vacuum): 56 s (24 atoms, 9 k-points) and 4.4 min (48 atoms, 6 k-points) on 16 vCPUs (AMD EPYC).", "Together these used 13 vCPU-hours.", "These runs were for 5 cuts of its faces together."]}}